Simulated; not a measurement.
{"formula": "C14H12CdO7", "space_group": "Ima2", "property": "Bader charges", "method": {"name": "r²SCAN+rVV10, with Bader's analysis of the density", "program": "our DFT code", "known_error": "In our tests on over 100 crystals, our DFT code's and VASP's mean charges of an element differed by 0.01 e in the median, and by about 0.3 e at most, in perchlorates, where our DFT code's match a calculation with all the electrons."}, "notes": ["Sites are numbered by element in the order of the structure's list, and are given only where an element's atoms differ by 0.05 e or more.", "A Bader charge is not an oxidation state: in a salt it's usually smaller, and in an alloy it also counts how the atoms share the space.", "Our own script averages the atoms' charges, and gives any maximum of the density on a bond between two like atoms of a non-metal or metalloid to those atoms.", "The remaining notes are on the crystal's structure and ground state.", "The gap in r²SCAN+rVV10 is typically 20 to 30% too narrow, by our tests."], "caution": "The crystal's structure or ground state is in some doubt; see the notes after the results.", "values": {"mean_charges_e": {"Cd": 1.39, "H": 0.27, "C": 0.29, "O": -1.24}, "charges_of_unlike_sites_e": {"H1": 0.07, "H2": 0.08, "H3": 0.1, "H4": 0.09, "H5": 0.63, "H6": 0.65, "C1": 0.45, "C2": -0.02, "C3": -0.01, "C4": -0.02, "C5": -0.01, "C6": 0.0, "C7": 1.66, "O1": -1.2, "O2": -1.24, "O3": -1.23, "O4": -1.24, "O5": -1.28}, "mean_basin_volumes_Å3": {"Cd": 14.2, "H": 5.0, "C": 10.1, "O": 16.4}}, "structure": {"cell": {"a": 30.715, "b": 7.669, "c": 5.666}, "sites": [["Cd", "4b", 0.25, 0.0579, -0.0045], ["H", "8c", 0.0187, 0.1455, 0.1463], ["H", "8c", 0.0676, 0.6389, 0.2428], ["H", "8c", 0.0935, 0.1576, 0.9796], ["H", "8c", 0.1426, 0.6185, 0.0792], ["H", "8c", 0.2253, 0.7269, 0.8171], ["H", "8c", 0.2249, 0.0941, 0.5187], ["C", "8c", 0.0392, 0.0008, 0.4536], ["C", "8c", 0.0457, 0.0845, 0.2379], ["C", "8c", 0.0737, 0.5754, 0.0752], ["C", "8c", 0.0874, 0.0917, 0.1454], ["C", "8c", 0.1153, 0.5644, 0.9828], ["C", "8c", 0.1225, 0.0187, 0.2668], ["C", "8c", 0.1671, 0.0327, 0.1693], ["O", "4a", 0, 0, 0.5704], ["O", "4b", 0.25, 0.1501, 0.5977], ["O", "4b", 0.25, 0.6946, 0.2938], ["O", "8c", 0.1736, 0.0931, 0.9668], ["O", "8c", 0.199, 0.5204, 0.7983]], "relaxed_in": "r²SCAN+rVV10", "starting_structure": "a measured one from the Crystallography Open Database"}, "ground_state": {"method": "r²SCAN+rVV10", "program": "our DFT code", "energy_above_hull_meV_per_atom": 166, "magnetic_order": "none"}, "notes_on_the_results": {"notes": ["The remaining notes are on the crystal's structure and ground state.", "Its volume ends 5% smaller than in the measured structure from which it began."]}, "run_times": {"this_property": ["Our DFT code, r²SCAN+rVV10 single point with Bader charges (68 atoms, 64 k-points): 53 s on 16 vCPUs (AMD EPYC)."]}}